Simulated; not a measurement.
{"formula": "Tb7FeI12", "space_group": "R-3", "property": "vacancy", "of": {"defect": "Tb vacancy", "charge": 0}, "method": {"name": "r²SCAN+rVV10 supercell, relaxed in a fixed cell", "program": "our DFT code", "known_error": "In 25 pure metals the vacancy's energy was 0.3 eV from the measured one on average and up to 1.1 eV off, and five vacancies other than O's in compounds with a gap were 0.2 to 1.1 eV too low; no alloy or metallic compound was checked, and of magnetic compounds only two oxides, whose O vacancies were 0.3 and 0.9 eV too high."}, "notes": ["Only the neutral defect was calculated, though in a crystal with a gap a charged one may cost less.", "An element's sites are numbered in the order in which the structure lists them.", "The values leave out spin–orbit coupling.", "The remaining notes are on the crystal's structure and ground state.", "Tb is calculated as trivalent, with its 4f electrons held in the core, so their moment and levels are left out. Its PAW file is pslibrary's, regenerated with an added f projector that was set by agreement with VASP.", "The ground state leaves out spin–orbit coupling, which may narrow or close its gap.", "Without a U, the gap in r²SCAN+rVV10 of a compound with moments on an open d shell can be several times too narrow.", "r²SCAN+rVV10 can choose the wrong magnetic order, or give one to a crystal that really has none."], "caution": "The crystal's structure or ground state is in some doubt; see the notes after the results.", "structure": {"cell": {"a": 15.364, "c": 10.686}, "sites": [["Tb", "3a", 0, 0, 0], ["Tb", "18f", 0.0435, 0.1569, 0.3632], ["Fe", "3b", 0, 0, 0.5], ["I", "18f", 0.0168, 0.5872, 0.1616], ["I", "18f", 0.0509, 0.1815, 0.838]], "relaxed_in": "r²SCAN+rVV10", "starting_structure": "a calculated one from the Materials Project"}, "values": {"formation_energy_with_its_atom_put_in_its_element_eV": null, "element_as": null, "change_of_net_moment_without_4f_moments_muB": null}, "ground_state": {"method": "r²SCAN+rVV10", "program": "our DFT code", "energy_above_hull_meV_per_atom": 0, "magnetic_order_without_4f_moments": "ferrimagnetic", "kind_of_order_is_decided_in_this_method": false}, "notes_on_the_results": {"notes": ["Its energy isn't settled. It changes the moments of atoms over 5.1 Å away by up to 1.6 μB, so the supercell has left the crystal's magnetic state. In a supercell of 80 atoms that repeats every 11.4 Å, the calculation gave 1.24 eV for the vacancy on Tb1, against hcp Tb (space group P6_3/mmc; taken without spin, though weak 5d moments would lower that metal by about 20 meV per atom in r²SCAN with 4f frozen). The cell's net moment changed by −11.00 μB. A lone vacancy's energy in this crystal may be very different, so nothing here counts as a value. A learned potential (PET-OMat) gave DFT its first guess. Seven further starting structures for DFT, on one of the sites, had a new bond between two of the vacancy's anions, or one anion moved into the empty site. Those gave no clearly lower form.", "The remaining notes are on the crystal's structure and ground state.", "The magnetic order is undecided, since the lowest states are too close to rank with confidence.", "The gap depends on the order: in r²SCAN+rVV10 and on the same k-points, another state, with opposed spins and no net moment, has a gap that is 0.07 eV wider.", "A distortion to a lower symmetry strains the crystal by up to 0.5% and shifts atoms by up to 0.07 Å, which is averaged out in the structure that is given."]}, "run_times": {"this_property": ["The learned potential PET-OMat, relaxations of a supercell with a vacancy (79 atoms, 4 defect positions): 33 s on 16 vCPUs (AMD EPYC).", "Our DFT code, r²SCAN+rVV10 relaxation in a fixed cell, 14 runs (4 k-points, spin-polarised): from 3.6 min (80 atoms, 6 steps) to 11 min (79 atoms, 17 steps) on 16 vCPUs (AMD EPYC), summing to 98 min.", "Our DFT code, r²SCAN+rVV10 single point, 12 runs (spin-polarised): from 49 s (40 atoms, 8 k-points) to 11 min (79 atoms, 4 k-points) on 16 vCPUs (AMD EPYC), summing to 47 min.", "Together these used 39 vCPU-hours.", "Its runs, timed or not, include those on the perfect crystal, but not any shared ones behind its element's energy."]}}